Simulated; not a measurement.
{"formula": "Ta3Cr8Ga", "space_group": "P3m1", "property": "magnetic ground state among collinear orders", "method": {"name": "r²SCAN", "program": "dft", "known_error": "On metals of V to Ni other than oxides and halides in our tests, it told rightly whether a magnet has a net moment or is an antiferromagnet in 82 of 96, made strong magnets' net moments 14% too large on average, and gave moments to 13 of 22 that have no magnetic order. Its competing phases and elements may have used any of our builds. Put on one zero, their energies agreed within 0.13 meV per atom in nine of ten, but about one magnetic run in fifty ended in another state."}, "notes": ["The values leave out spin–orbit coupling.", "r²SCAN puts the magnetic metals Cr, Fe and Co too low in energy beside many of their compounds, so one that has been made can seem unstable, most of all where that element is among its competing phases."], "structure": {"cell": {"a": 4.83, "c": 7.943}, "sites": [["Ta", "1a", 0, 0, 0], ["Ta", "1a", 0, 0, 0.3802], ["Ta", "1b", "1/3", "2/3", 0.5046], ["Cr", "1c", "2/3", "1/3", 0.4421], ["Cr", "1c", "2/3", "1/3", 0.942], ["Cr", "3d", 0.496, 0.504, 0.1899], ["Cr", "3d", 0.8358, 0.1642, 0.6928], ["Ga", "1b", "1/3", "2/3", 0.8768]], "relaxed_in": "r²SCAN", "starting_structure": "a calculated one, made by putting other elements into a structure from the Materials Project or the Crystallography Open Database and relaxing it with the learned potential PET-OMat"}, "values": {"magnetic_order": "none", "kind_of_order_is_decided_in_this_method": true, "net_moment_μB_per_formula_unit": 0.0}, "ground_state": {"method": "r²SCAN", "program": "dft", "energy_above_hull_meV_per_atom": 193}, "notes_on_the_results": {"notes": ["No lower state came from starting with parallel or opposed spins."]}}